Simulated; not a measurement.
{"material": "amorphous Ge₄₀Sb₂₆Se₂₀Te₁₄", "family": "selector and phase-change alloys", "design": {"base": "Ge", "second": "Te", "second_percent": 14, "third": "Se", "third_percent": 20, "fourth": "Sb", "fourth_percent": 26}, "nominal_atomic_percent": {"Ge": 40.0, "Sb": 26.0, "Se": 20.0, "Te": 14.0}, "method": "One cell of this glass, which learned potentials quenched from the melt and DFT then relaxed. One cell's values scatter about the glass's. The melts were cooled under a load, which was chosen to bring six trial glasses near their measured densities. So fast a quench leaves more disorder than a real glass has, and the composition may really crystallise or unmix. VASP then calculated the cells in r²SCAN+rVV10 at one k-point, without spin. A learned potential proposes how the ions follow a strain or a field, and directions in which it slides are pinned. That can leave one cell's modulus a fifth too high. The moduli are Voigt's averages, an upper bound. Neighbours are counted within 0.4 Å of the sum of their covalent radii but not across four-membered rings, and their means are over the atoms. The mean bond length averages each kind of bond's median. The formation energy is from the elements' crystals and molecules, with no correction. The electrons' responses are plain r²SCAN's. The spectrum is of independent electrons on a finer mesh, with the empty bands raised by HSE06's shift. Tauc's line is fitted where α is 100,000 to 400,000 per cm. The index is at 1550 nm, from that spectrum alone. The index leaves out the defects' absorption, below the Tauc gap or under 0.25 eV in r²SCAN. A nearly gapless cell's index can be a fifth from the others'.", "check_against_measurements": {"summary": "Against measurements on chalcogenide films and glasses, this method's mean error, and its root-mean-square error in a change, were: density 3% low and 4% (32 cases, and 1 with no value); Young's modulus 14% low and 20% (32 cases); index 7% high and 11% (18 cases); dielectric constant κ 4% high and 24% (8 cases, and 2 with no value); Tauc gap 22% low and 29% (27 cases). Over amorphous materials of all sorts, they were 1% high and 2% for 50 bond lengths, and 1% high and 13% for 53 coordination numbers. Between like materials the Tauc gap did no better than predicting no change. There were too few cases to judge dielectric constant κ. No formation energy or thermal conductivity was compared.", "properties": {"density": {"bar": "met", "least_change_taken_as_resolved": "10%"}, "Young's modulus": {"bar": "missed, with an error in a change of 20%, against a bar of 13% and 44% for predicting no change", "least_change_taken_as_resolved": "22%"}, "refractive index": {"bar": "missed, with an error in a change of 11%, against a bar of 3.5% and 22% for predicting no change", "least_change_taken_as_resolved": "13%"}, "mean bond length": {"bar": "missed, with an error in a change of 2.7% among films, against a bar of 2% and 22% for predicting no change", "least_change_taken_as_resolved": "4%"}, "mean coordination number": {"bar": "missed, with an error in a change of 13% (15% among films), against a bar of 10% and 69% for predicting no change", "least_change_taken_as_resolved": "17%"}}, "failed": {"Tauc gap, between like materials": "an error in a change of 29%, against a bar of 9% and 24% for predicting no change"}}, "atoms_in_the_cell": {"Ge": 40, "Sb": 26, "Se": 20, "Te": 14}, "density_g_per_cm3": 5.401, "youngs_modulus_gpa": 32.267, "mean_coordination": 3.1, "mean_bond_length_angstrom": 2.631, "formation_energy_ev_per_atom": 0.022, "bulk_modulus_gpa": 23.999, "shear_modulus_gpa": 12.645, "failures": [], "structure_from_the_learned_potential": {"cubic_cell_side_angstrom": 14.207, "positions_angstrom": {"Ge": [[10.782, 4.832, 12.381], [1.51, 8.231, 3.194], [10.038, 3.152, 10.742], [9.208, 12.039, 11.512], [3.158, 0.243, 11.178], [6.061, 13.563, 5.292], [10.987, 0.334, 4.496], [6.678, 5.34, 11.731], [10.161, 10.836, 8.099], [3.236, 11.537, 6.974], [12.736, 3.525, 5.0], [5.272, 6.211, 0.942], [1.521, 1.007, 12.899], [9.258, 13.394, 1.787], [0.774, 4.794, 11.173], [0.251, 1.738, 9.305], [12.637, 0.674, 8.075], [5.942, 4.393, 4.356], [1.37, 8.231, 12.403], [12.689, 10.018, 2.5], [3.815, 1.89, 7.311], [0.283, 4.176, 3.284], [2.404, 0.669, 8.909], [10.18, 10.083, 10.432], [5.798, 8.516, 14.201], [5.364, 9.257, 6.859], [9.329, 9.477, 14.108], [12.438, 4.33, 7.414], [12.643, 5.967, 11.209], [12.59, 9.741, 10.567], [13.445, 12.539, 8.465], [9.303, 0.995, 11.618], [13.008, 1.107, 5.671], [10.314, 3.769, 4.415], [6.328, 0.249, 12.735], [2.187, 2.74, 0.526], [1.447, 13.16, 7.469], [8.184, 12.304, 6.042], [7.098, 5.477, 2.452], [3.421, 12.117, 13.857]], "Sb": [[4.167, 11.974, 11.327], [13.671, 8.581, 8.371], [13.724, 12.114, 11.159], [1.144, 0.034, 4.97], [10.682, 2.478, 8.242], [12.46, 10.683, 6.772], [1.159, 10.441, 4.756], [4.14, 2.869, 3.072], [8.725, 6.365, 13.169], [11.715, 3.246, 0.119], [6.998, 7.373, 8.019], [3.801, 11.836, 4.353], [5.134, 6.949, 10.223], [7.22, 4.578, 6.755], [10.565, 7.156, 1.919], [8.901, 1.762, 5.492], [13.216, 5.454, 1.181], [2.562, 5.49, 6.669], [7.461, 13.642, 10.317], [9.664, 4.409, 1.901], [2.937, 5.701, 2.424], [8.713, 7.915, 10.686], [2.316, 2.764, 5.257], [8.177, 7.633, 3.541], [6.323, 9.27, 11.591], [11.604, 8.371, 4.366]], "Se": [[0.473, 1.996, 2.089], [0.11, 8.75, 1.311], [12.852, 8.142, 12.369], [1.704, 6.911, 10.383], [11.182, 0.756, 2.181], [8.459, 9.968, 6.653], [11.012, 13.539, 12.066], [13.731, 1.602, 11.609], [7.953, 11.462, 13.4], [5.405, 11.385, 8.06], [1.244, 5.047, 14.016], [5.605, 9.98, 4.535], [4.963, 1.759, 11.349], [8.166, 1.506, 13.68], [7.415, 9.422, 1.595], [5.999, 0.951, 7.185], [0.37, 4.043, 8.58], [9.462, 5.69, 5.601], [9.484, 13.171, 7.936], [13.851, 11.969, 3.26]], "Te": [[11.564, 6.583, 8.738], [0.971, 12.985, 0.023], [4.939, 13.941, 0.722], [7.605, 3.656, 9.977], [11.256, 11.211, 0.689], [4.923, 4.322, 13.393], [10.081, 12.088, 4.199], [2.747, 8.917, 7.133], [4.411, 4.208, 8.38], [7.288, 0.888, 3.332], [4.43, 6.522, 4.769], [1.841, 10.499, 10.594], [3.59, 9.722, 0.742], [13.97, 7.006, 4.91]]}}, "structure_relaxed_by_dft": {"cubic_cell_side_angstrom": 14.262, "positions_angstrom": {"Ge": [[10.892, 4.789, 12.466], [1.611, 8.4, 3.249], [10.171, 3.11, 10.781], [9.31, 12.064, 11.621], [3.206, 0.27, 11.191], [6.005, 13.609, 5.238], [10.947, 0.318, 4.509], [6.795, 5.249, 11.784], [10.181, 10.856, 8.185], [3.262, 11.656, 6.976], [12.71, 3.558, 4.968], [5.314, 6.24, 0.976], [1.533, 0.993, 12.914], [9.14, 13.54, 1.808], [0.914, 4.819, 11.267], [0.257, 1.782, 9.316], [12.722, 0.695, 8.056], [6.011, 4.407, 4.358], [1.381, 8.197, 12.528], [12.651, 9.997, 2.477], [3.833, 1.929, 7.272], [0.297, 4.137, 3.288], [2.427, 0.746, 8.929], [10.264, 10.087, 10.533], [5.84, 8.531, 14.258], [5.335, 9.286, 6.838], [9.253, 9.505, 14.223], [12.494, 4.336, 7.419], [12.776, 5.881, 11.271], [12.693, 9.73, 10.666], [13.503, 12.601, 8.527], [9.475, 0.953, 11.709], [13.025, 1.102, 5.625], [10.262, 3.751, 4.443], [6.444, 0.24, 12.764], [2.194, 2.754, 0.455], [1.451, 13.247, 7.547], [8.127, 12.405, 6.128], [7.157, 5.546, 2.452], [3.506, 12.155, 13.899]], "Sb": [[4.236, 12.064, 11.356], [13.693, 8.582, 8.413], [13.853, 12.101, 11.247], [1.122, 14.24, 5.028], [10.742, 2.442, 8.265], [12.482, 10.732, 6.837], [1.034, 10.689, 4.788], [4.154, 2.999, 2.984], [8.841, 6.374, 13.172], [11.911, 3.28, 0.178], [7.048, 7.409, 8.098], [3.728, 11.972, 4.34], [5.234, 6.897, 10.281], [7.268, 4.628, 6.794], [10.534, 7.1, 1.932], [8.843, 1.742, 5.556], [13.355, 5.52, 1.212], [2.529, 5.422, 6.651], [7.661, 13.72, 10.329], [9.685, 4.293, 1.875], [2.974, 5.752, 2.438], [8.711, 7.942, 10.716], [2.31, 2.812, 5.174], [8.172, 7.759, 3.529], [6.311, 9.304, 11.589], [11.632, 8.318, 4.36]], "Se": [[0.417, 2.029, 1.964], [0.167, 8.879, 1.362], [12.906, 8.062, 12.446], [1.695, 7.001, 10.444], [11.134, 0.739, 2.19], [8.443, 10.054, 6.742], [11.097, 13.528, 12.328], [13.774, 1.594, 11.608], [7.904, 11.483, 13.412], [5.381, 11.417, 8.087], [1.33, 5.176, 14.018], [5.504, 10.053, 4.492], [5.064, 1.754, 11.349], [8.251, 1.587, 13.698], [7.372, 9.557, 1.694], [5.929, 0.8, 7.242], [0.359, 4.11, 8.643], [9.469, 5.73, 5.619], [9.568, 13.207, 8.04], [13.702, 12.01, 3.187]], "Te": [[11.645, 6.562, 8.813], [1.052, 12.995, 0.025], [4.996, 14.038, 0.692], [7.734, 3.594, 10.005], [11.214, 11.199, 0.7], [4.994, 4.3, 13.483], [9.929, 12.146, 4.208], [2.686, 9.07, 7.117], [4.366, 4.215, 8.446], [7.256, 0.957, 3.334], [4.469, 6.532, 4.831], [1.956, 10.543, 10.669], [3.598, 9.731, 0.689], [14.092, 7.09, 4.924]]}}, "run_times": ["melt and quench on a learned NEP in LAMMPS, and an anneal on PET-MAD-S 1.6, 6 runs (100 atoms): 1,154 to 1,196 s each on 4 vCPUs (AMD EPYC).", "r²SCAN+rVV10 relaxation in VASP, 6 runs (100 atoms): 626 to 1,309 s each on 16 vCPUs (AMD EPYC).", "r²SCAN response to a field in VASP, 2 runs (100 atoms): 2,762 to 3,820 s each on 16 vCPUs (AMD EPYC).", "r²SCAN+rVV10 force constants in VASP, 2 runs (100 atoms): 742 to 815 s each on 16 vCPUs (AMD EPYC, Intel Xeon).", "r²SCAN+rVV10 elastic constants in VASP, 6 runs (100 atoms): 790 to 1,164 s each on 16 vCPUs (AMD EPYC).", "HSE06 levels in VASP, 4 runs (100 atoms): 205 to 372 s each on 16 vCPUs (AMD EPYC).", "r²SCAN optical spectrum in VASP, 4 runs (100 atoms): 532 to 646 s each on 16 vCPUs (AMD EPYC).", "r²SCAN response to a field in VASP, with no result, 2 runs: 235 to 7,493 s each on 16 vCPUs (AMD EPYC)."]}